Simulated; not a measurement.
{"formula": "MoFe4Ir", "space_group": "F-43m", "property": "optical response and colour of a metal", "method": {"name": "r²SCAN", "program": "dft", "known_error": "In our tests on 21 metals, its reflectance near 633 nm missed the measured one by 4 percentage points in the median, but by 19 to 28 in copper, TiN and AuAl₂, and in an earlier test by 38 in VN."}, "notes": ["The spectrum is that of independent particles, without local fields or spin–orbit coupling. The free electrons' damping isn't calculated, but taken as 0.1 eV. The transitions between bands are smeared by 0.1 eV, and their lifetimes, which would smooth peaks and dips, are left out.", "A reflectance is a flat surface's at normal incidence, and the colour is that of its mirror reflection in daylight. They and ε are means over polarisations. The film is free-standing and has that mean ε, and the sunlight is AM1.5G. The sphere is far smaller than the wavelength, and a value for a range is a mean over photon energy.", "These are the figures of the magnetic order that is given, and can change much with that order. The plasma energy and colour can be far off if the moments are false.", "The lowest plasmon is taken as the first energy at which ε₁ rises through zero with an ε₂ under 2, or under 5 if that zero is sharp. The strongest peak of energy loss can lie far higher. Over 8 eV ε₁ often grazes zero, so the plasmon can be many eV wide, and another zero could have counted. Its energy hasn't been tested against measurement.", "The remaining notes are on the crystal's structure and ground state.", "r²SCAN puts the magnetic metals Cr, Fe and Co too low in energy beside many of their compounds, so one that has been made can seem unstable, most of all where that element is among its competing phases.", "r²SCAN can give a metal moments that are too large, or that the real one lacks, and can choose the wrong order."], "structure": {"cell": {"a": 6.703}, "sites": [["Mo", "4a", 0, 0, 0], ["Fe", "16e", 0.6253, 0.6253, 0.6253], ["Ir", "4c", 0.25, 0.25, 0.25]], "relaxed_in": "r²SCAN", "starting_structure": "a calculated one from the Alexandria database"}, "values": {"unscreened_plasma_energy_of_free_electrons_eV": 3.51, "lowest_plasmon_eV": 17.04, "interband_onset_eV": null, "reflectance_percent": {"450 nm": 60, "550 nm": 63, "633 nm": 64, "650 nm": 63}, "permittivity_at_633_nm": {"ε1": 1.3, "ε2": 41}, "interband_ε2": {"0.5 eV": 106, "0.75 eV": 63, "1 eV": 39, "1.25 eV": 33, "1.5 eV": 38, "2 eV": 40, "3 eV": 22, "5 eV": 11}, "colour_CIELAB": {"L*": 84, "a*": -1, "b*": 2, "C*": 3}, "sunlight_absorbed_by_an_opaque_piece_percent": 37, "daylight_through_a_10_nm_film_percent": 12, "absorption_of_a_small_sphere_in_water_um2_per_um3": {"400 to 700 nm": 9.5, "700 to 1350 nm": 3.3}, "mean_interband_ε2_from_800_to_2500_nm": 51}, "ground_state": {"method": "r²SCAN", "program": "dft", "energy_above_hull_meV_per_atom": 147, "magnetic_order": "ferrimagnetic"}, "notes_on_the_results": {"notes": ["The mean ε₁ first rises through zero at 1.03 eV, but with an ε₂ of 39 that is too damped to count as a plasmon. The lowest zero that is sharp, or has little loss, is the plasmon at 17.04 eV.", "The mean ε₂ of the transitions between bands is already over 1 at 0.3 eV, the lowest energy that is looked at, so no onset is given. A clear window, in which it stays under 1 just above the plasmon, is looked for only where the plasmon lies under 5 eV.", "The absorption of a small sphere of it in water has no strong, clear peak between 0.5 and 5 eV, but rises to 40 μm² per μm³ by 5 eV. The sphere's plasmon needs ε₁ near −3.5 and a small ε₂."]}, "run_times": {"this_property": ["r²SCAN single point with independent-particle optics (6 atoms, 11×11×11 k-mesh, 108 bands, k·p interpolation between the k-points, spin-polarised): 91 s on 4 vCPUs (AMD EPYC)."]}}